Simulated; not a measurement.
{"formula": "Mg2TaN3", "space_group": "C2/m", "property": "refractive index and optical absorption", "method": {"name": "r²SCAN by independent particles, moved to HSE06's gap, without excitons, local fields, phonons or spin–orbit coupling", "program": "dft", "known_error": "In our tests on 54 crystals with direct gaps over 1.2 eV, it missed the refractive index measured below the gap by 3% on average, while Abbe numbers were about a quarter too high, and absorption near the edge was often only half the measured."}, "notes": ["The onsets share the error of HSE06's gap. In our tests on 150 semiconductors to which it gave 1 to 4 eV, HSE06 missed the measured gap by 0.3 eV on average, and was up to about 1 eV too narrow in ionic ones.", "Coordinates of k are in the reciprocal axes of the conventional cell.", "The remaining notes are on the crystal's structure and ground state.", "The gap in r²SCAN is typically 20 to 30% too narrow, by our tests."], "caution": "Some of these results are doubtful; see the notes after them.", "values": {"refractive_index_at_long_wavelengths": 2.65, "electronic_permittivity": 7.01, "refractive_index_at_589_nm": 2.83, "refractive_index_at_589_nm_by_polarisation": {"nearly perpendicular to the ab plane": 2.69, "along b": 2.88, "at 4° from a": 2.9}, "birefringence_at_long_wavelengths": 0.18, "birefringence_at_589_nm": 0.218, "abbe_number": null, "onset_of_direct_absorption_at_1_per_μm_eV": 3.23, "onset_above_band_gap_eV": 1.08, "onset_of_direct_absorption_at_10_per_μm_eV": 3.68, "direct_absorption_at_589_nm_per_μm": 0, "efficiency_of_an_ideal_solar_cell_0.5_μm_thick_by_direct_absorption_percent": 2.4}, "structure": {"cell": {"a": 5.35, "b": 9.251, "c": 5.352, "beta": 109.66}, "sites": [["Mg", "2a", 0, 0, 0], ["Mg", "2d", 0, 0.5, 0.5], ["Mg", "4g", 0, 0.3372, 0], ["Ta", "4h", 0, 0.168, 0.5], ["N", "4i", 0.2309, 0, 0.7377], ["N", "8j", 0.2478, 0.1742, 0.2672]], "relaxed_in": "r²SCAN", "starting_structure": "a guess, made by putting other elements into another crystal's structure, and relaxing or resizing it with learned potentials"}, "ground_state": {"method": "r²SCAN", "program": "dft", "energy_above_hull_meV_per_atom": 0, "magnetic_order": "none"}, "notes_on_the_results": {"notes": ["Every transition is moved up by 0.62 eV, which makes the least direct gap 2.54 eV, as in HSE06. The band gap in HSE06 is 2.15 eV, and without phonons nothing is absorbed between the two.", "The transition across r²SCAN's least direct gap, at the zone-boundary point k = (0, 1, 0), is forbidden or nearly so: its Kane energy 2|p|²/m is under 0.01 eV. The first transition at that point whose mean Kane energy is 1 eV or more lies 1.11 eV higher.", "Direct absorption that is under 1 per μm, but can still matter in a thick piece, begins at the least direct gap of 2.54 eV.", "Some polarisation reaches 1 per μm at 3.04 eV, and at 3.36 eV all of them do, a spread of 0.32 eV.", "Up to 10 eV, the mean ε₂, smoothed, has peaks of 14 at 4.1 eV and 8.0 at 9.1 eV.", "The mean index rises by 0.1609 from 656 to 486 nm, for an Abbe number of 11.4, which doesn't count, since the crystal absorbs at or near those wavelengths.", "Sunlight (AM1.5G) offers 11.6 mA/cm² above the band gap of 2.15 eV, of which a film 500 nm thick on a mirror, with no reflection at its front, absorbs 1.4. With only the radiative loss of a perfect absorber with that gap, a film's efficiency would be 2.4%. That counts only direct absorption. With so indirect a gap a real film also absorbs with a phonon's help, as silicon does, and could be far more efficient."]}, "run_times": {"this_property": ["HSE06 single point with band energies (12 atoms, 84 k-points, bands at 2 k-points): 28 s on 16 vCPUs (AMD EPYC).", "r²SCAN single point with independent-particle optics, 2 runs (12 atoms, 135 k-points): 10 s (1 k-point for the optics, 27 empty bands) and 3.8 min (41 empty bands) on 4 vCPUs (AMD EPYC).", "Together these used 23 vCPU-minutes."]}}